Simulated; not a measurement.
{"formula": "Gd4N2Se3", "space_group": "C2/m", "property": "refractive index and optical absorption", "method": {"name": "r²SCAN by independent particles, moved to HSE06's gap, without excitons, local fields, phonons or spin–orbit coupling", "program": "dft", "known_error": "We have no test on magnets, and in our tests on 54 other crystals with direct gaps over 1.2 eV, it missed the refractive index measured below the gap by 3% on average."}, "notes": ["In a magnet one shift for all transitions is crude, and those within an ion's own shell, which colour many such crystals, are missing. r²SCAN misplaces the f levels of Gd, so the transitions from or to them are unreliable.", "The onsets share the error of HSE06's gap. In our tests on 150 semiconductors to which it gave 1 to 4 eV, HSE06 missed the measured gap by 0.3 eV on average, and was up to about 1 eV too narrow in ionic ones.", "Coordinates of k are in the reciprocal axes of the conventional cell.", "The remaining notes are on the crystal's structure and ground state.", "The gap in r²SCAN is typically 20 to 30% too narrow, by our tests.", "r²SCAN can choose the wrong magnetic order, or give one to a crystal that really has none."], "caution": "The crystal's structure or ground state is in some doubt; see the notes after the results.", "values": {"refractive_index_at_long_wavelengths": 2.53, "electronic_permittivity": 6.4, "refractive_index_at_589_nm": 2.72, "refractive_index_at_589_nm_by_polarisation": {"at 65° from c": 2.65, "at 25° from a": 2.75, "along b": 2.75}, "birefringence_at_long_wavelengths": 0.065, "birefringence_at_589_nm": 0.105, "abbe_number": null, "onset_of_direct_absorption_at_1_per_μm_eV": 2.85, "onset_above_band_gap_eV": 0.67, "onset_of_direct_absorption_at_10_per_μm_eV": 3.42, "direct_absorption_at_589_nm_per_μm": 0, "efficiency_of_an_ideal_solar_cell_0.5_μm_thick_by_direct_absorption_percent": 8.0}, "structure": {"cell": {"a": 13.446, "b": 3.976, "c": 10.41, "beta": 130.22}, "sites": [["Gd", "4i", 0.2461, 0, 0.3612], ["Gd", "4i", 0.442, 0, 0.1501], ["N", "4i", 0.351, 0, 0.6384], ["Se", "2a", 0, 0, 0], ["Se", "4i", 0.1635, 0, 0.7699]], "relaxed_in": "r²SCAN", "starting_structure": "a calculated one, made by putting other elements into a structure from the Materials Project or the Crystallography Open Database and relaxing it with the learned potential PET-OMat"}, "ground_state": {"method": "r²SCAN", "program": "dft", "energy_above_hull_meV_per_atom": 0, "magnetic_order": "antiferromagnetic"}, "notes_on_the_results": {"notes": ["Every transition is moved up by 0.52 eV, which makes the least direct gap 2.24 eV, as in HSE06. The band gap in HSE06 is 2.18 eV, and without phonons nothing is absorbed between the two.", "The transition across r²SCAN's least direct gap, at the zone-boundary point k = (1, 0, −0.5), is weak: its Kane energy 2|p|²/m is 0.11 eV, as a mean over polarisations. The first transition at that point whose mean Kane energy is 1 eV or more lies 1.26 eV higher.", "Direct absorption that is under 1 per μm, but can still matter in a thick piece, begins at the least direct gap of 2.24 eV.", "Some polarisation reaches 1 per μm at 2.79 eV, and at 3.34 eV all of them do, a spread of 0.54 eV. The first polarisation lies at 24° from c and the last at 65° from a, 89° apart.", "Up to 9 eV, the mean ε₂, smoothed by 0.1 eV, has a peak of 9.0 at 5.3 eV.", "The mean index rises by 0.1793 from 656 to 486 nm, for an Abbe number of 9.6, which doesn't count, since the crystal absorbs at or near those wavelengths.", "Sunlight (AM1.5G) offers 10.9 mA/cm² above the band gap of 2.18 eV, of which a film 500 nm thick on a mirror, with no reflection at its front, absorbs 4.6 by direct transitions. With only the radiative loss of a perfect absorber with that gap, a film's efficiency would be 8.0%.", "The remaining notes are on the crystal's structure and ground state.", "In rougher runs, whose k-points may differ, another magnetic order lies only 2.5 meV per Gd above the one that is given, and has a gap in r²SCAN that is about 0.4 eV narrower."]}, "run_times": {"this_property": ["HSE06 single point with band energies (9 atoms, 40 k-points, bands at 3 k-points, spin-polarised): 63 s on 16 vCPUs (Intel Xeon 6975P-C).", "r²SCAN single point with independent-particle optics (9 atoms, 180 k-points, 90-point k-mesh for the optics, 153 bands, k·p interpolation between the k-points, spin-polarised): 1.7 min on 16 vCPUs (Intel Xeon).", "r²SCAN single point with independent-particle optics (9 atoms, 180 k-points, 1 k-point for the optics, 64 empty bands, spin-polarised): 65 s on 16 vCPUs (AMD EPYC).", "Together these used 61 vCPU-minutes."]}}